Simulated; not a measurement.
{"subject": "A step of wet etching: the Si–H bond of Si(OH)₂F–H, attacked in water by HF, with 3 further water molecules", "context": "The molecule can be a dissolved product of etching. The etchant is met in dilute HF. Clusters and etchants are crossed systematically, so this needn't be a workable etch, and one step's rate isn't a film's etch rate.", "cluster_smiles": "O[Si:1](O)(F)[H:2]", "etchant_smiles": "[FH:3]", "numbered_atoms": "1 is the centre, 2 leaves it, and 3 or an atom like it attacks. Protons on N, O, S and halogens are free to move, so the names are of the starting forms.", "total_charge": 0, "method": {"search": "A learned potential (OrbMol-v2), with a correction for the solvent that we fitted to DFT, searched at random for the complexes, intermediates and saddles, with protons passing directly or by way of the other molecules. It kept only paths on which the named etchant breaks the named bond, though a water may bind the centre too, and which leave the cluster's other bonds whole. So an attack by another of the molecules, on another bond or on a capping group may be faster. Most of that search ran on a quicker network that we taught to copy the potential, which then refined the lowest. All structures are closed shells, so no path by way of radicals, or of the solid's own electrons and holes, was searched.", "structures_and_vibrations": "B3LYP-D4 in PySCF, in a C-PCM continuum of water with SMD's radii (but at least 2 Å for metals), then converged the lowest candidates, followed each saddle downhill to both its ends by relaxations in short steps, and gave the vibrations, by differences of its forces. Its basis is def2-SVP on H to F, and def2-TZVP on heavier atoms without the main groups' f functions, with diffuse functions on N, chalcogens and halogens. Every structure, vibration and energy here is from DFT or beyond. ", "energies": "Final energies are single points by PySCF, in the def2-TZVPD basis with density fitting, in SMD's continuum of water at 25 °C, with SMD18's radii for Br and I and at least 2 Å for each metal. Elements past Kr have def2's scalar-relativistic core potentials, and there is no other relativity, no spin–orbit coupling and no counterpoise correction. The second continuum is C-PCM, with 1.2 times the van der Waals radii (1.32 Å for H, and at least 2.4 Å for metals) and no surface tensions. The values in a vacuum are on the same structures. There most ions with two or more negative charges don't bind their last electrons, which only the basis holds in. CCSD(T) is a composite estimate of its basis limit in a vacuum, with ωB97M-V's solvation energy added: Hartree–Fock in quadruple zeta, MP2's correlation extrapolated from triple and quadruple zeta (both by PySCF), and Psi4's DLPNO-CCSD(T) less its local MP2 in triple zeta, with its normal cut-offs, but for a tight one on pairs and looser ones on triples. The bases are jun-cc-pV(n+d)Z for H, B to F and Al to Cl, cc-pwCVnZ for the d block, and aug-cc-pwCVnZ less its highest diffuse shell for the heavier p block, with core potentials from Cu on. The d block's outer cores and the heavier p block's d shells are correlated, and other cores are frozen. On 14 small reactions of ours, the local approximation was 0.014 eV (0.6% of their mean size) from canonical CCSD(T) on average, and at most 0.04 eV (3%), and bound every complex a little too weakly.", "charges_and_bond_orders": "Charges, Wiberg's bond orders (both in intrinsic atomic orbitals) and frontier levels are ωB97M-V's in SMD. Atoms are numbered by their lines in that point's own structure, and angles are in degrees.", "free_energies": "A free energy adds to each method's energy the zero-point and thermal terms of a rigid rotor and harmonic oscillator, with Grimme's free-rotor entropy for soft modes, at 1 mol/L. Each state is the lowest arrangement that was found for it, with no symmetry number or entropy of conformers, so values are for one bond. Changes of conformer and of hydrogen bonds, the moves of protons away from an intermediate's centre or within the reactants' and products' complexes, and a metal's uptake of water are all taken to be fast.", "barriers_and_rates": "The barrier is the largest rise in free energy along the path, from the separate reactants, their complex, or any intermediate that is reached before that rise's top. B3LYP-D4, with estimated thermal terms, judges which minima off the path are so reached. But where such a minimum seemed deep enough to raise the barrier, and its way in lay within about 30 kJ/mol of that top, ωB97M-V at 25 °C settles it for all methods. Every method's barrier is along the path that is lowest by ωB97M-V, which needn't be its own lowest. Rates are Eyring's, with no tunnelling or recrossing. The continuum is that of pure water at 25 °C at every temperature, which is a rough stand-in for a hot or concentrated bath, and its own entropy is counted in the energy. Bringing molecules together costs a gas's entropy here, so a barrier from the separate reactants probably grows too fast with temperature, by roughly 15 kJ/mol in 100 K, and these rates give no reliable activation energy."}, "known_errors": "These calculations missed their check against measurements, in every method. On 31 measured rates of molecules in water, ωB97M-V's barriers are 13 kJ/mol (17%) off on average, which is over a hundredfold in rate. It orders 49 of 53 clearly different pairs of molecules' rates rightly, but its differences are about as far off as the measured ones are large. Against 19 etch rates of Si, Ge and their compounds, each taken as one site's barrier, it's 27 kJ/mol (30%) off, and orders only 16 of 21 clear pairs rightly, so it doesn't predict selectivities. Its 22 activation energies are 30 kJ/mol (51%) too low on average. No molecule tested an oxidation, fluoride's attack on Si, or any bond of Si or Ge but Si–O, and nothing tested HfO₂, ZrO₂, a low-k film or any III–V compound but AlN. For Si–Si and Si–H bonds, ωB97M-V's barriers are 4 kJ/mol (5%) off on average against five etch rates of silicon, in baths with no oxidant. In our own tests, three new searches in place of the one, with an earlier and less thorough way of following them up, moved 102 barriers by 4 kJ/mol (6%) on average, 13 of them by over 10, and by at most 26. Converging and vibrating the structures again in a triple-zeta basis on every atom moved 21 smaller cases' barriers by 1.2 kJ/mol (1.4%) on average, and by at most 4. The forces leave out the grid's response. Adding it, on a finer grid, moved 34 structures' free energies by 0.3 kJ/mol on average (0.4% of a typical barrier), and by at most 3.", "separate_reactants": {"about": "The zero of every level is the cluster alone at 1 mol/L, and the etchant together with its waters at 1 mol/L, each in the continuum.", "cluster": {"centre": "Si2", "centre's_charge": 1.76, "centre's_neighbours": [{"atoms": "Si2–H6", "group": "H, which leaves", "length_ang": 1.46, "bond_order": 0.87, "charge": -0.2}, {"atoms": "Si2–O1", "group": "OH", "length_ang": 1.628, "bond_order": 0.79, "charge": -0.91, "hydrogen_bonds_accepted": 0, "angle_from_the_leaving_atom": 108}, {"atoms": "Si2–O3", "group": "OH", "length_ang": 1.628, "bond_order": 0.79, "charge": -0.91, "hydrogen_bonds_accepted": 0, "angle_from_the_leaving_atom": 108}, {"atoms": "Si2–F4", "group": "F", "length_ang": 1.62, "bond_order": 0.61, "charge": -0.59, "hydrogen_bonds_accepted": 0, "angle_from_the_leaving_atom": 109}], "highest_filled_eV": -11.949, "lowest_empty_eV": 0.835}, "etchant_with_its_waters": {"molecules": "HF + 3 H₂O", "highest_filled_eV": -11.694}}, "mechanism": "associative: the centre takes a new group, and the bond breaks afterwards", "lowest_path_found": [{"point": "the reactants' complex", "molecules": "SiH₃O₂F + HF + 3 H₂O", "free_energy_at_25_C_kJ_per_mol": {"ωB97M-V": 18.2, "PBE0-D3(BJ)": 13.1, "r²SCAN-D4": 10.3, "LC-ωPBE-D3(BJ)": 18.8, "CCSD(T)": 21.1, "ωB97M-V in C-PCM": 19.4}, "energy_without_thermal_terms_by_ωB97M-V_kJ_per_mol": -35.3, "centre": "Si2", "centre's_charge": 1.75, "centre's_neighbours": [{"atoms": "Si2–H5", "group": "H, which leaves", "length_ang": 1.465, "bond_order": 0.85, "charge": -0.21}, {"atoms": "Si2–O1", "group": "OH", "length_ang": 1.632, "bond_order": 0.76, "charge": -0.91, "hydrogen_bonds_accepted": 1, "angle_from_the_leaving_atom": 114}, {"atoms": "Si2–O3", "group": "OH", "length_ang": 1.619, "bond_order": 0.82, "charge": -0.93, "hydrogen_bonds_accepted": 0, "angle_from_the_leaving_atom": 108}, {"atoms": "Si2–F4", "group": "F", "length_ang": 1.619, "bond_order": 0.61, "charge": -0.6, "hydrogen_bonds_accepted": 0, "angle_from_the_leaving_atom": 107}]}, {"point": "saddle 1", "what": "Between the two ends of its descents, Si2–F6 forms, H12 moves from F6 to O7 and H14 moves from O7 to O9.", "unstable_mode_per_cm": "180i", "that_mode_mostly_changes": ["Si2–F6", "F6–H12", "O7–H12"], "free_energy_at_25_C_kJ_per_mol": {"ωB97M-V": 33.5, "PBE0-D3(BJ)": 32.6, "r²SCAN-D4": 26.1, "LC-ωPBE-D3(BJ)": 34.3, "CCSD(T)": 42.0, "ωB97M-V in C-PCM": 37.9}, "energy_without_thermal_terms_by_ωB97M-V_kJ_per_mol": -17.5, "centre": "Si2", "centre's_charge": 1.74, "centre's_neighbours": [{"atoms": "Si2–H5", "group": "H, which leaves", "length_ang": 1.462, "bond_order": 0.83, "charge": -0.23}, {"atoms": "Si2–O1", "group": "OH", "length_ang": 1.641, "bond_order": 0.76, "charge": -0.91, "hydrogen_bonds_accepted": 0, "angle_from_the_leaving_atom": 118}, {"atoms": "Si2–O3", "group": "OH", "length_ang": 1.655, "bond_order": 0.71, "charge": -0.89, "hydrogen_bonds_accepted": 1, "angle_from_the_leaving_atom": 117}, {"atoms": "Si2–F4", "group": "F", "length_ang": 1.638, "bond_order": 0.57, "charge": -0.62, "hydrogen_bonds_accepted": 0, "angle_from_the_leaving_atom": 101}, {"atoms": "Si2–F6", "group": "F", "length_ang": 2.292, "bond_order": 0.17, "charge": -0.62, "hydrogen_bonds_accepted": 1, "angle_from_the_leaving_atom": 79}], "other_changing_bonds": [{"atoms": "F6–H12", "length_ang": 1.212, "bond_order": 0.34}, {"atoms": "O7–H12", "length_ang": 1.142, "bond_order": 0.48}, {"atoms": "O7–H14", "length_ang": 1.031, "bond_order": 0.64}, {"atoms": "O9–H14", "length_ang": 1.53, "bond_order": 0.19}]}, {"point": "intermediate 1", "what": "an adduct", "molecules": "SiH₃O₂F₂⁻ + H₃O⁺ + 2 H₂O", "free_energy_at_25_C_kJ_per_mol": {"ωB97M-V": 21.5, "PBE0-D3(BJ)": 21.7, "r²SCAN-D4": 13.5, "LC-ωPBE-D3(BJ)": 24.4, "CCSD(T)": 28.3, "ωB97M-V in C-PCM": 29.5}, "energy_without_thermal_terms_by_ωB97M-V_kJ_per_mol": -50.1, "centre": "Si2", "centre's_charge": 1.72, "centre's_neighbours": [{"atoms": "Si2–H5", "group": "H, which leaves", "length_ang": 1.476, "bond_order": 0.82, "charge": -0.25}, {"atoms": "Si2–O1", "group": "OH", "length_ang": 1.702, "bond_order": 0.65, "charge": -0.86, "hydrogen_bonds_accepted": 1, "angle_from_the_leaving_atom": 122}, {"atoms": "Si2–O3", "group": "OH", "length_ang": 1.688, "bond_order": 0.68, "charge": -0.89, "hydrogen_bonds_accepted": 1, "angle_from_the_leaving_atom": 123}, {"atoms": "Si2–F4", "group": "F", "length_ang": 1.729, "bond_order": 0.48, "charge": -0.67, "hydrogen_bonds_accepted": 0, "angle_from_the_leaving_atom": 90}, {"atoms": "Si2–F6", "group": "F", "length_ang": 1.736, "bond_order": 0.45, "charge": -0.64, "hydrogen_bonds_accepted": 1, "angle_from_the_leaving_atom": 90}]}, {"point": "saddle 2", "what": "Between the two ends of its descents, Si2–H5 breaks and H14 moves from O7 to H5.", "unstable_mode_per_cm": "639i", "that_mode_mostly_changes": ["O7–H14", "H5–H14"], "free_energy_at_25_C_kJ_per_mol": {"ωB97M-V": 71.2, "PBE0-D3(BJ)": 65.3, "r²SCAN-D4": 50.1, "LC-ωPBE-D3(BJ)": 75.3, "CCSD(T)": 76.0, "ωB97M-V in C-PCM": 75.7}, "energy_without_thermal_terms_by_ωB97M-V_kJ_per_mol": 14.6, "centre": "Si2", "centre's_charge": 1.92, "centre's_neighbours": [{"atoms": "Si2–H5", "group": "H₂, which leaves", "length_ang": 1.719, "bond_order": 0.33, "charge": -0.24}, {"atoms": "Si2–O1", "group": "OH", "length_ang": 1.664, "bond_order": 0.7, "charge": -0.89, "hydrogen_bonds_accepted": 1, "angle_from_the_leaving_atom": 85}, {"atoms": "Si2–O3", "group": "OH", "length_ang": 1.636, "bond_order": 0.77, "charge": -0.93, "hydrogen_bonds_accepted": 0, "angle_from_the_leaving_atom": 91}, {"atoms": "Si2–F4", "group": "F", "length_ang": 1.662, "bond_order": 0.55, "charge": -0.63, "hydrogen_bonds_accepted": 0, "angle_from_the_leaving_atom": 173}, {"atoms": "Si2–F6", "group": "F", "length_ang": 1.633, "bond_order": 0.59, "charge": -0.6, "hydrogen_bonds_accepted": 0, "angle_from_the_leaving_atom": 80}], "other_changing_bonds": [{"atoms": "H5–H14", "length_ang": 0.941, "bond_order": 0.47}, {"atoms": "O7–H14", "length_ang": 1.313, "bond_order": 0.34}]}, {"point": "the products' complex", "molecules": "SiH₂O₂F₂ + H₂ + 3 H₂O", "free_energy_at_25_C_kJ_per_mol": {"ωB97M-V": -80.9, "PBE0-D3(BJ)": -75.2, "r²SCAN-D4": -87.6, "LC-ωPBE-D3(BJ)": -74.2, "CCSD(T)": -85.4, "ωB97M-V in C-PCM": -79.6}, "energy_without_thermal_terms_by_ωB97M-V_kJ_per_mol": -117.1, "centre": "Si2", "centre's_charge": 2.06, "centre's_neighbours": [{"atoms": "Si2–H5", "group": "H₂, which leaves", "length_ang": 5.361, "bond_order": 0, "charge": 0.01}, {"atoms": "Si2–O1", "group": "OH", "length_ang": 1.603, "bond_order": 0.82, "charge": -0.94, "hydrogen_bonds_accepted": 0}, {"atoms": "Si2–O3", "group": "OH", "length_ang": 1.603, "bond_order": 0.82, "charge": -0.95, "hydrogen_bonds_accepted": 0}, {"atoms": "Si2–F4", "group": "F", "length_ang": 1.61, "bond_order": 0.62, "charge": -0.59, "hydrogen_bonds_accepted": 0}, {"atoms": "Si2–F6", "group": "F", "length_ang": 1.6, "bond_order": 0.63, "charge": -0.59, "hydrogen_bonds_accepted": 0}]}], "barrier": {"at_25_C_kJ_per_mol": {"ωB97M-V": 71.2, "PBE0-D3(BJ)": 65.3, "r²SCAN-D4": 50.1, "LC-ωPBE-D3(BJ)": 75.3, "CCSD(T)": 76.0, "ωB97M-V in C-PCM": 75.7}, "range_over_the_methods_kJ_per_mol": 25.9, "that_range_as_percent_of_ωB97M-V's_barrier": 36, "by_ωB97M-V_it_runs": "from the separate reactants to saddle 2", "its_parts_by_ωB97M-V_kJ_per_mol": {"energy_in_a_vacuum": 39.5, "the_continuum": -24.9, "zero_point_energy": 6.5, "thermal_enthalpy": -1.8, "minus_T_times_entropy": 51.9}, "the_same_rise_by_the_structures'_B3LYP-D4_kJ_per_mol": 79.8}, "rates": [{"celsius": 25, "barrier_by_ωB97M-V_kJ_per_mol": 71.2, "log10_of_the_rate_per_second_with_1_mol_per_L_of_etchant": {"ωB97M-V": 0.3, "PBE0-D3(BJ)": 1.4, "r²SCAN-D4": 4.0, "LC-ωPBE-D3(BJ)": -0.4, "CCSD(T)": -0.5, "ωB97M-V in C-PCM": -0.5}, "log10_of_the_dilute_rate_constant_from_the_separate_reactants_by_ωB97M-V_L_per_mol_s": 0.3}, {"celsius": 80, "barrier_by_ωB97M-V_kJ_per_mol": 81.0, "log10_of_the_rate_per_second_with_1_mol_per_L_of_etchant": {"ωB97M-V": 0.9, "PBE0-D3(BJ)": 1.8, "r²SCAN-D4": 4.0, "LC-ωPBE-D3(BJ)": 0.3, "CCSD(T)": 0.2, "ωB97M-V in C-PCM": 0.2}}], "another_path": {"mechanism": "associative: the centre takes a new group, and the bond breaks afterwards", "points": ["the reactants' complex", {"point": "saddle 3", "what": "Between the two ends of its descents, Si2–F6 forms, H12 moves from O7 to O8, H13 moves from F6 to O7 and H15 moves from O8 to O1.", "unstable_mode_per_cm": "220i", "that_mode_mostly_changes": ["F6–H13", "Si2–F6", "O7–H13"], "free_energy_at_25_C_kJ_per_mol": {"ωB97M-V": 39.7, "PBE0-D3(BJ)": 39.9, "r²SCAN-D4": 32.4, "LC-ωPBE-D3(BJ)": 41.3, "CCSD(T)": 47.7, "ωB97M-V in C-PCM": 46.1}, "energy_without_thermal_terms_by_ωB97M-V_kJ_per_mol": -11.1, "centre": "Si2", "centre's_charge": 1.72, "centre's_neighbours": [{"atoms": "Si2–H5", "group": "H, which leaves", "length_ang": 1.463, "bond_order": 0.83, "charge": -0.23}, {"atoms": "Si2–O1", "group": "OH", "length_ang": 1.647, "bond_order": 0.73, "charge": -0.9, "hydrogen_bonds_accepted": 1, "angle_from_the_leaving_atom": 116}, {"atoms": "Si2–O3", "group": "OH", "length_ang": 1.649, "bond_order": 0.74, "charge": -0.92, "hydrogen_bonds_accepted": 0, "angle_from_the_leaving_atom": 119}, {"atoms": "Si2–F4", "group": "F", "length_ang": 1.656, "bond_order": 0.55, "charge": -0.63, "hydrogen_bonds_accepted": 0, "angle_from_the_leaving_atom": 99}, {"atoms": "Si2–F6", "group": "F", "length_ang": 2.207, "bond_order": 0.2, "charge": -0.6, "hydrogen_bonds_accepted": 1, "angle_from_the_leaving_atom": 79}], "other_changing_bonds": [{"atoms": "F6–H13", "length_ang": 1.197, "bond_order": 0.35}, {"atoms": "O7–H12", "length_ang": 1.024, "bond_order": 0.66}, {"atoms": "O7–H13", "length_ang": 1.155, "bond_order": 0.47}, {"atoms": "O8–H12", "length_ang": 1.561, "bond_order": 0.18}], "other_imaginary_modes_counted_as_real_per_cm": ["41i"]}, {"point": "intermediate 2", "what": "an adduct", "molecules": "SiH₄O₂F₂ + 3 H₂O", "free_energy_at_25_C_kJ_per_mol": {"ωB97M-V": 11.6, "PBE0-D3(BJ)": 14.6, "r²SCAN-D4": 10.2, "LC-ωPBE-D3(BJ)": 14.9, "CCSD(T)": 12.8, "ωB97M-V in C-PCM": 12.1}, "energy_without_thermal_terms_by_ωB97M-V_kJ_per_mol": -48.6, "centre": "Si2", "centre's_charge": 1.74, "centre's_neighbours": [{"atoms": "Si2–H5", "group": "H, which leaves", "length_ang": 1.469, "bond_order": 0.83, "charge": -0.24}, {"atoms": "Si2–O1", "group": "OH₂", "length_ang": 1.891, "bond_order": 0.41, "charge": -0.73, "hydrogen_bonds_accepted": 0, "angle_from_the_leaving_atom": 86}, {"atoms": "Si2–O3", "group": "OH", "length_ang": 1.67, "bond_order": 0.7, "charge": -0.89, "hydrogen_bonds_accepted": 1, "angle_from_the_leaving_atom": 122}, {"atoms": "Si2–F4", "group": "F", "length_ang": 1.636, "bond_order": 0.59, "charge": -0.6, "hydrogen_bonds_accepted": 0, "angle_from_the_leaving_atom": 121}, {"atoms": "Si2–F6", "group": "F", "length_ang": 1.692, "bond_order": 0.52, "charge": -0.65, "hydrogen_bonds_accepted": 0, "angle_from_the_leaving_atom": 93}], "imaginary_modes_counted_as_real_per_cm": ["50i"]}, {"point": "saddle 4", "what": "Between the two ends of its descents, Si2–H5 breaks, H16 moves from O3 to O8, H17 moves from O9 to H5 and H18 moves from O8 to O9.", "unstable_mode_per_cm": "720i", "that_mode_mostly_changes": ["O9–H17", "H5–H17"], "free_energy_at_25_C_kJ_per_mol": {"ωB97M-V": 73.7, "PBE0-D3(BJ)": 67.6, "r²SCAN-D4": 52.1, "LC-ωPBE-D3(BJ)": 76.2, "CCSD(T)": 79.6, "ωB97M-V in C-PCM": 79.2}, "energy_without_thermal_terms_by_ωB97M-V_kJ_per_mol": 23.4, "centre": "Si2", "centre's_charge": 1.9, "centre's_neighbours": [{"atoms": "Si2–H5", "group": "H, which leaves", "length_ang": 1.694, "bond_order": 0.36, "charge": -0.27}, {"atoms": "Si2–O1", "group": "OH", "length_ang": 1.656, "bond_order": 0.73, "charge": -0.91, "hydrogen_bonds_accepted": 0, "angle_from_the_leaving_atom": 85}, {"atoms": "Si2–O3", "group": "OH", "length_ang": 1.651, "bond_order": 0.73, "charge": -0.91, "hydrogen_bonds_accepted": 1, "angle_from_the_leaving_atom": 87}, {"atoms": "Si2–F4", "group": "F", "length_ang": 1.665, "bond_order": 0.55, "charge": -0.63, "hydrogen_bonds_accepted": 0, "angle_from_the_leaving_atom": 177}, {"atoms": "Si2–F6", "group": "F", "length_ang": 1.635, "bond_order": 0.58, "charge": -0.6, "hydrogen_bonds_accepted": 0, "angle_from_the_leaving_atom": 86}], "other_changing_bonds": [{"atoms": "H5–H17", "length_ang": 0.969, "bond_order": 0.42}, {"atoms": "O9–H17", "length_ang": 1.268, "bond_order": 0.38}]}, "the products' complex"], "barrier_at_25_C_kJ_per_mol": {"ωB97M-V": 73.7, "PBE0-D3(BJ)": 67.6, "r²SCAN-D4": 52.1, "LC-ωPBE-D3(BJ)": 76.2, "CCSD(T)": 79.6, "ωB97M-V in C-PCM": 79.2}}, "net_reaction": {"about": "That bond's reaction with the neutral reagent, between separate molecules in the continuum with no explicit water, each at 1 mol/L but for water, which is pure. Against eight measured equilibria, ωB97M-V's net reactions are 28 kJ/mol (109%) too favourable for the four in which HF replaces a borate's OH, and 6 (47%) off on average for the rest. Against the NBS tables (Wagman et al., J. Phys. Chem. Ref. Data 11, Suppl. 2, 1982), ωB97M-V in SMD hydrates a lone HF 14 kJ/mol (43%) too weakly, and a water 4 kJ/mol (16%) too strongly, which by itself makes the side with HF too high.", "smiles": "F + O[SiH](O)F >> O[Si](O)(F)F + [H][H]", "free_energy_at_25_C_kJ_per_mol": {"ωB97M-V": -115.5, "PBE0-D3(BJ)": -108.1, "r²SCAN-D4": -125.7, "LC-ωPBE-D3(BJ)": -110.0, "CCSD(T)": -116.6, "ωB97M-V in C-PCM": -120.5}, "energy_without_thermal_terms_by_ωB97M-V_kJ_per_mol": -111.8}, "starts_in_the_search": 8830, "series": ["Si–H, with OH or F on the centre, in which what changes is the number of F groups on the centre", "Si(OH)₂F–H with each etchant"], "structures_ang": {"the separate cluster": ["O -0.357 -1.376 -0.333", "Si -0.081 0.226 -0.416", "O -0.320 1.043 0.971", "F 1.457 0.446 -0.872", "H 0.109 -1.949 0.297", "H -0.956 0.791 -1.438", "H 0.148 0.819 1.791"], "the reactants' complex": ["O 0.729 1.182 0.457", "Si 0.302 0.930 2.011", "O -0.159 -0.588 2.334", "F -0.934 1.953 2.228", "H 1.333 1.312 2.979", "F -1.676 -1.916 0.633", "O -1.370 1.452 -1.399", "O 1.781 -0.848 -0.982", "O -0.905 -1.195 -1.485", "H 1.198 0.464 -0.046", "H -0.746 -1.099 1.718", "H -1.338 -1.599 -0.344", "H -0.619 1.574 -0.778", "H 2.222 -1.544 -0.468", "H -1.135 1.962 -2.189", "H 2.394 -0.631 -1.703", "H 0.080 -1.177 -1.407", "H -1.156 -0.232 -1.559"], "saddle 1": ["O 0.999 -1.794 2.613", "Si 0.862 -0.478 1.641", "O -0.607 0.282 1.587", "F 1.641 0.612 2.583", "H 1.672 -0.435 0.425", "F -0.255 -1.984 0.323", "O -0.385 -1.342 -1.938", "O -0.569 2.563 -0.041", "O 0.185 1.138 -2.223", "H 0.611 -2.607 2.253", "H -1.306 -0.238 1.159", "H -0.335 -1.656 -0.841", "H -1.291 -1.468 -2.266", "H -0.161 -0.340 -2.035", "H -0.668 1.841 0.619", "H -1.450 2.961 -0.119", "H -0.089 1.689 -1.441", "H 1.145 1.257 -2.300"], "intermediate 1": ["O -1.147 0.954 -0.782", "Si -1.224 1.031 0.917", "O 0.264 1.106 1.712", "F -1.349 2.754 0.863", "H -2.508 0.952 1.640", "F -1.113 -0.701 0.953", "O 0.780 -0.499 -1.721", "O -0.216 -2.640 -0.717", "O 2.360 0.141 0.186", "H -1.208 1.823 -1.210", "H 1.674 0.447 0.831", "H -0.923 -3.069 -1.224", "H 1.510 -0.281 -1.022", "H 0.004 0.111 -1.454", "H -0.670 -2.088 -0.043", "H 0.441 -1.431 -1.464", "H 2.792 -0.620 0.606", "H 0.532 2.012 1.930"], "saddle 2": ["O -0.246 -0.477 -2.044", "Si -1.130 0.724 -1.307", "O -1.707 0.574 0.216", "F -2.574 0.349 -2.039", "H 0.391 1.263 -0.713", "F -1.078 2.214 -1.974", "O 1.760 0.224 0.745", "O -0.210 0.528 2.572", "O 1.533 -2.074 -0.588", "H -0.754 -1.029 -2.662", "H -1.120 0.644 1.000", "H 0.871 -1.628 -1.165", "H 1.758 -0.713 0.396", "H 0.967 0.813 -0.120", "H 1.173 0.232 1.543", "H -0.510 -0.181 3.163", "H 1.046 -2.790 -0.150", "H -0.169 1.324 3.126"], "the products' complex": ["O 0.939 1.574 1.365", "Si 0.785 0.253 2.259", "O 1.174 -1.156 1.601", "F -0.703 0.176 2.869", "H 1.412 -0.122 -3.052", "F 1.724 0.444 3.540", "O -2.140 -0.241 -0.463", "O 0.087 -1.871 -0.671", "O -0.261 1.727 -0.957", "H 0.499 1.645 0.459", "H 0.782 -1.443 0.717", "H 0.316 1.358 -1.645", "H -2.476 -0.201 0.447", "H -2.925 -0.363 -1.021", "H 0.602 -1.505 -1.407", "H -0.754 -1.355 -0.671", "H 1.930 0.011 -2.508", "H -0.991 1.070 -0.862"], "saddle 3": ["O -0.688 0.094 -0.161", "Si -0.034 1.401 0.600", "O -0.727 1.896 2.011", "F -0.639 2.624 -0.339", "H 1.397 1.619 0.386", "F 0.837 -0.116 1.945", "O 2.173 -1.801 0.995", "O 0.793 -1.963 -1.163", "O -2.641 0.464 -1.977", "H -1.416 0.277 -0.816", "H -0.525 1.333 2.774", "H 1.739 -1.941 0.079", "H 1.546 -0.962 1.481", "H 3.076 -1.475 0.840", "H 0.218 -1.202 -0.893", "H 1.239 -1.676 -1.974", "H -3.465 0.029 -1.703", "H -2.883 1.398 -2.083"], "intermediate 2": ["O -0.160 -0.381 -1.139", "Si 1.285 0.836 -1.044", "O 1.225 0.723 0.621", "F 0.259 1.909 -1.730", "H 2.030 -0.127 -1.867", "F 2.552 1.958 -1.048", "O -1.075 0.847 2.173", "O -2.439 0.414 -0.129", "O 0.316 -2.804 -0.202", "H -1.064 -0.099 -0.780", "H 1.907 1.242 1.076", "H 0.764 -2.768 0.659", "H 0.915 -3.315 -0.770", "H -1.132 1.743 2.539", "H -0.224 0.827 1.675", "H -3.089 -0.299 -0.031", "H 0.031 -1.302 -0.788", "H -2.101 0.596 0.786"], "saddle 4": ["O -0.886 -0.722 -2.612", "Si -0.017 0.054 -1.436", "O 0.319 -0.611 0.038", "F 1.439 -0.319 -2.152", "H -1.533 0.461 -0.800", "F 0.219 1.665 -1.587", "O 2.565 -2.054 0.462", "O -0.135 0.698 2.399", "O -2.010 1.769 0.948", "H -1.849 -0.703 -2.516", "H 1.170 -1.120 0.120", "H -1.781 2.690 0.729", "H 2.532 -2.906 -0.003", "H 3.375 -1.632 0.135", "H -0.455 0.087 3.080", "H 0.096 0.131 1.621", "H -1.717 1.059 -0.060", "H -1.331 1.454 1.633"]}, "run_times": ["search by a learned potential (OrbMol-v2) plus a model of solvation, 2 runs (11 to 18 atoms): 238 to 1,148 s each on 16 vCPUs (AMD EPYC).", "convergence of saddles, with the descents to their ends, by B3LYP-D4 in C-PCM water, in PySCF, 4 runs (18 atoms): 360 to 538 s each on 4 vCPUs (AMD EPYC, Intel Xeon).", "relaxation of the lowest candidates by B3LYP-D4 in C-PCM water, in PySCF, 9 runs (2 to 18 atoms): 12 to 537 s each on 4 vCPUs (AMD EPYC, Intel Xeon).", "vibrations by B3LYP-D4 in C-PCM water, in PySCF, 8 runs (18 atoms): 189 to 244 s each on 16 vCPUs (AMD EPYC, Intel Xeon).", "search by a learned potential (OrbMol-v2) plus a model of solvation, 4 runs (2 to 7 atoms): 11 to 138 s each on 4 vCPUs (AMD EPYC).", "vibrations by B3LYP-D4 in C-PCM water, in PySCF, 5 runs (2 to 11 atoms): 4 to 113 s each on 4 vCPUs (AMD EPYC).", "def2-TZVPD single points in PySCF, in four functionals in SMD water, and in ωB97M-V also in C-PCM and a vacuum, 13 runs (2 to 18 atoms): 5 to 311 s each on 4 vCPUs (AMD EPYC)."]}